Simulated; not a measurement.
{"formula": "C6H12CoN8O8", "space_group": "P-1", "property": "band gap and magnetic moments under pressure", "method": {"name": "r²SCAN+rVV10, from cells of slightly less and more volume with the shape and atoms relaxed, at 0 K", "program": "dft", "known_error": "In our tests of r²SCAN on nine mostly stiff crystals without moments, the gap's dE/d ln V was on average 1.0 eV from the measured one and its dE/dP 7 meV per GPa, though a soft crystal's error per GPa can be many times that, and those tests say nothing of a magnet's slopes."}, "notes": ["Its molecules, chains or layers are only weakly bound to one another, so the modulus, and any slope per GPa, is rough.", "The remaining notes are on the crystal's structure and ground state.", "Without a U, the gap in r²SCAN+rVV10 of a compound with moments on an open d shell can be several times too narrow.", "r²SCAN+rVV10 can choose the wrong magnetic order, or give one to a crystal that really has none."], "caution": "Some of these results are doubtful; see the notes after them.", "values": {"gap_slope_with_pressure_meV_per_GPa": -12.5, "gap_slope_with_log_volume_eV": 0.19, "least_direct_gap_slope_with_log_volume_eV": 0.18, "log_moment_slope_with_log_volume": 0.01, "hydrostatic_bulk_modulus_GPa": 15.1}, "structure": {"cell": {"a": 6.598, "b": 7.004, "c": 8.261, "alpha": 108.37, "beta": 89.71, "gamma": 106.28}, "sites": [["Co", "1a", 0, 0, 0], ["C", "2i", 0.128, 0.6764, 0.11], ["C", "2i", 0.1291, 0.4805, 0.1137], ["C", "2i", 0.13, 0.1963, 0.403], ["O", "2i", 0.3028, 0.5833, 0.5344], ["O", "2i", 0.3206, 0.0825, 0.997], ["O", "2i", 0.3865, 0.5402, 0.7735], ["O", "2i", 0.4424, 0.0219, 0.6878], ["N", "2i", 0.0008, 0.3041, 0.0039], ["N", "2i", 0.0475, 0.1176, 0.2641], ["N", "2i", 0.2146, 0.2602, 0.561], ["N", "2i", 0.3045, 0.4704, 0.6246], ["H", "2i", 0.234, 0.8184, 0.1985], ["H", "2i", 0.2339, 0.4662, 0.2067], ["H", "2i", 0.3585, 0.0873, 0.6378], ["H", "2i", 0.3775, 0.0628, 0.8826], ["H", "2i", 0.3882, 0.8707, 0.6288], ["H", "2i", 0.4216, 0.1989, 0.082]], "relaxed_in": "r²SCAN+rVV10", "starting_structure": "a measured one from the Crystallography Open Database"}, "ground_state": {"method": "r²SCAN+rVV10", "program": "dft", "energy_above_hull_meV_per_atom": 386, "band_gap_eV": 1.6, "magnetic_order": "antiferromagnetic", "kind_of_order_is_decided_in_this_method": false}, "notes_on_the_results": {"notes": ["With 2% less and more volume (steps of 0.02 in ln V), and the shape and atoms relaxed, in the same magnetic order, the pressure changes by +0.33 and −0.28 GPa, which is a bulk modulus of 15.1 GPa. Each 1% of volume changes a by 0.55%, b by 0.07% and c by 0.48%, and the angles too.", "The r²SCAN+rVV10 gap changes by −3 meV when squeezed and by +4 meV when stretched, so dE/d ln V is 0.19 eV and dE/dP is −12.5 meV per GPa.", "The gap stays direct, so the least direct gap has nearly the same slope.", "The integral of the spin density's size, which is 0.09 μB per atom, changes by −0.02% when squeezed and by +0.01% when stretched, so d ln m/d ln V is 0.01.", "A slope of under 1 eV in the volume is within the method's error, so even its sign is unsure.", "The remaining notes are on the crystal's structure and ground state.", "Its volume ends 6% smaller than in the measured structure from which it began. The calculation leaves out thermal and zero-point expansion.", "With one of its ions in another spin state, the crystal lies about as low, and the real one may be in that state. With one of its ions in another spin state, the crystal lies lower than in the state to which the values belong."]}, "run_times": {"this_property": ["r²SCAN+rVV10 relaxation in a fixed cell, 11 runs (70 atoms, 72 k-points, spin-polarised): from 2.3 min (2 steps) to 8.8 min (10 steps) on 16 vCPUs (AMD EPYC), summing to 64 min.", "r²SCAN+rVV10 single point with band energies, 3 runs (70 atoms, 72 k-points, bands at 65 k-points, spin-polarised): 87 s to 2.2 min each on 16 vCPUs (AMD EPYC), summing to 5.7 min.", "Together these used 19 vCPU-hours."]}}